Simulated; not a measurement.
{"formula": "BaLa2Sc2O7", "space_group": "P4_2/mnm", "property": "point defect", "of": {"defect": "V on Sc's site"}, "method": {"name": "r²SCAN supercell at one k-point, searched from several starting structures in PBEsol, corrected for its size, and set against HSE06's band edges", "program": "VASP 6.6.1, with our DFT code for the band edges and the permittivity, and pydefect 0.10.1 for the correction", "known_error": "Twenty-nine levels of Ti to Cu, nearly all in tetrahedral semiconductors, were 0.2 eV from measured ones on average, but both in gaps of over 3.5 eV were 0.8 too high; formation energies were 0.5 eV off for Schottky and Frenkel pairs, nearly all in halides, and a like calculation of neutral oxygen vacancies was 0.8 eV off."}, "notes": ["Only the nearest neighbours are listed, so longer bonds may be left out.", "The remaining notes are on the crystal's structure and ground state.", "The gap in r²SCAN is typically 20 to 30% too narrow, by our tests."], "caution": "Some of these results are doubtful; see the notes after them.", "values": {"stable_charges": null, "transition_levels": null, "formation_energy_with_fermi_level_at_valence_band_top_eV": null, "formation_energy_with_fermi_level_in_mid_gap_eV": null}, "structure": {"cell": {"a": 5.824, "c": 20.663}, "sites": [["Ba", "4f", 0.2418, 0.2418, 0], ["La", "8j", 0.23, 0.23, 0.1836], ["Sc", "8j", 0.2443, 0.2443, 0.4007], ["O", "4e", 0, 0, 0.0942], ["O", "4e", 0, 0, 0.376], ["O", "4g", 0.2813, 0.7187, 0], ["O", "8h", 0, 0.5, 0.11], ["O", "8j", 0.305, 0.305, 0.2921]], "relaxed_in": "r²SCAN", "starting_structure": "a calculated one from the Materials Project"}, "ground_state": {"method": "r²SCAN", "program": "our DFT code", "energy_above_hull_meV_per_atom": 0, "magnetic_order": "none"}, "notes_on_the_results": {"notes": ["Charges from +2 to −4 were calculated, in a supercell of 192 atoms whose images lie 11.6 Å apart. There, at one mean-value k-point, away from Γ, VASP relaxed 40 defect structures with PBEsol, and then, with r²SCAN, the best at each charge that the defect held. A relaxation stops, often at its first step in the second functional, once it is predicted to gain under 4 meV more in the first or 8 meV in the second, and that gain is counted. One that runs out of steps may have up to 50 meV left. The size correction (after Kumagai and Oba) uses a static permittivity of 25.", "The band edges are HSE06's, by our DFT code, 5.3 eV apart. Aligned by the mean electrostatic potential, HSE06's valence-band top lies 0.69 eV below r²SCAN's, and its conduction-band bottom 0.38 eV above r²SCAN's, whose gap is 4.26 eV with the supercell's settings. Unless it is said below, a deep level stays put while those edges move, so its depth changes by that edge's shift.", "The defect's levels aren't settled, since at a charge of +2 a run didn't finish or didn't settle.", "The study goes on without counting those runs of the defect, so none of the numbers below is settled. As the Fermi level rises through the gap, the defect's charge goes from +2 to +1, then 0, then −1. (+2/+1) lies 2.31 eV above the valence-band top and 3.02 eV below the conduction-band bottom. (+1/0) lies 3.06 eV above the valence-band top and 2.27 eV below the conduction-band bottom. (0/−1) lies 4.01 eV above the valence-band top and 1.32 eV below the conduction-band bottom.", "At a charge of +2, it has 6 O at 1.75 to 2.34 Å, where Sc had 6 O at 2.06 to 2.30 Å. At a charge of +1, with one unpaired electron and 89% of the atoms' spin on one V, it has 6 O at 1.78 to 2.26 Å, where Sc had 6 O at 2.06 to 2.30 Å. At a charge of 0, with two unpaired electrons and 93% of the atoms' spin on one V, it has 6 O at 2.00 to 2.14 Å, where Sc had 6 O at 2.06 to 2.30 Å. At a charge of −1, with three unpaired electrons and 91% of the atoms' spin on one V, it has 6 O at 2.09 to 2.20 Å, where Sc had 6 O at 2.06 to 2.30 Å.", "Formation energy, not settled: −0.37 eV with the Fermi level in mid-gap (−5.35 eV at the valence-band top and −1.29 eV at the conduction-band bottom), under the conditions of growth that favour the defect most, with chemical potentials, counted from the elements at 0 K, of −0.02 eV for V and −2.90 eV for Sc, in equilibrium with solid LaVO₃ and solid BaLaVO₄ (structure by analogy). Where the energy is below zero, the defect would form until it had moved the Fermi level.", "At a charge of +2 the defect can capture an electron from the conduction-band bottom, which frees 3.02 eV. Its luminescence isn't settled, since its levels aren't, so these numbers are only for information. The atoms then move, by 1.7 amu^½ Å in mass-weighted distance, and give 0.90 eV to phonons, so the emission peaks at 2.11 eV. Of that relaxation, 0.23 eV is the correction for the cell's size, mostly for the ions' polarisation beyond it. The motion and its forces are only those within the cell. By the forces that set off that motion, the phonons' mean energy is 77 meV, and so the Huang–Rhys factor is 12. That makes the band 0.62 eV wide at half its height in the cold, and 0.65 eV at 300 K. The two states' parabolas cross 1.2 eV up, which is the classical barrier to capture without light. Any error in HSE06's gap passes into these energies.", "At a charge of +2, 0, −2 and −4 at least one starting structure didn't settle, or rearranged the whole cell, and is left out. Where V has a partly filled d or f shell, its levels are less sure, since r²SCAN misplaces such a shell. Much of the conduction-band bottom lies on La, whose 4f levels r²SCAN misplaces, so the defect's levels are less sure than usual."]}, "run_times": {"this_property": ["Our DFT code, r²SCAN single point (48 atoms, 16 k-points): 43 s on 4 vCPUs (Intel Xeon).", "Our DFT code, HSE06 single point with band energies (48 atoms, 16 k-points, bands at 2 k-points): 7.2 min on 32 vCPUs (Intel Xeon).", "Our DFT code, r²SCAN single point with band energies (48 atoms, 36 k-points, bands at 4 k-points): 24 s on 16 vCPUs (Intel Xeon).", "Our DFT code, r²SCAN DFPT Γ-point phonons, permittivity and Born charges with their ground state (48 atoms, 16 k-points, 16-point k-mesh for the field's response in a reduced basis): 25 min on 16 vCPUs (AMD EPYC).", "pydefect, finite-size charge corrections, 37 runs: 2 to 5 s each on 4 vCPUs, summing to 1.9 min.", "Its runs, timed or not, include those on the perfect crystal, and any on an element, but not those behind its hull of competing phases."]}}